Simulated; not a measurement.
{"formula": "Pd2CrSe4", "space_group": "P4_122", "property": "orbital make-up of the electronic states", "method": {"name": "r²SCAN, with Löwdin's projections of the states", "program": "our DFT code", "known_error": "In our tests on 61 crystals, our DFT code and VASP agreed within 0.05 eV on a centre and 1 point on a share nine times in ten, but another choice of orbitals often changes a share by 10 to 60% of itself, and typically moves a centre by 0.1 eV, or by 0.3 for an early metal's d and 0.7 for a metal's p."}, "notes": ["Our DFT code projects the states on free atoms' orbitals, made orthogonal by Löwdin's method, and our own script averages over energy, so counts and shares are approximate.", "A shell's centre is the mean energy of the middle 80% of its filled states, over all its element's atoms, and its marks are the means around their 10% and 90% points. Its count includes its share of the bonds, so a formally empty shell has one too.", "Energies are from the Fermi level, and states are counted down to −12 eV, or −17 for Cr 3d and Se 4p. A shell may have gaps between its marks, so its centre is a mean and needn't be a level. Weight in a distant band can pull a mark far out, and the centre too.", "Densities of states are of both spins, and are converged to about 5%, except beside narrow peaks and in dips. Those at the Fermi level are averaged over about 0.1 eV, so beside a steep edge they take in its tail.", "The rest of the states lies in shells that aren't named, such as most elements' outer s, or in no orbital, as between the atoms. Most metals' empty p shells aren't projected on, so their neighbours' counts and shares take in part of that weight.", "These states are calculated without spin–orbit coupling, which would split Se 4p.", "The remaining notes are on the crystal's structure and ground state.", "Without a U, r²SCAN can turn an insulating sulfide or selenide with moments into a metal, as r²SCAN did GaV₄S₈ in our tests, though most such metals had no gap in HSE06 either.", "r²SCAN can give a metal moments that are too large, or that the real one lacks, and can choose the wrong order."], "caution": "The crystal's structure or ground state is in some doubt; see the notes after the results.", "values": {"filled_shells": {"Pd 4d": {"electrons_per_atom": 8.9, "centre_eV": -3.21, "lower_mark_eV": -5.3, "upper_mark_eV": -1.1}, "Cr 3d": {"electrons_per_atom": 4.8, "centre_eV": -2.24, "lower_mark_eV": -5.0, "upper_mark_eV": -0.9}, "Se 4p": {"electrons_per_atom": 4.4, "centre_eV": -3.52, "lower_mark_eV": -5.6, "upper_mark_eV": -0.9}}, "states_at_the_fermi_level_per_eV_per_atom": 0.38, "mean_states_per_eV_per_atom_in_ranges_from_the_fermi_level": {"−1.5 to 0 eV": 0.71, "−0.3 to 0 eV": 0.45, "0 to 0.3 eV": 0.31, "0 to 1.5 eV": 0.46}, "shares_at_the_fermi_level_percent": {"Se 4p": 56, "Pd 4d": 30, "Cr 3d": 8, "the rest": 5}, "states_at_the_fermi_level_per_eV_per_atom_of_its_element": {"Pd 4d": 0.4, "Cr 3d": 0.21, "Se 4p": 0.37}}, "structure": {"cell": {"a": 7.426, "c": 10.536}, "sites": [["Pd", "4a", 0, 0.2565, 0], ["Pd", "4c", 0.2421, 0.2421, 0.375], ["Cr", "4b", 0.5, 0.2561, 0], ["Se", "8d", 0.0247, 0.2514, 0.7608], ["Se", "8d", 0.2521, 0.4867, 0.9895]], "relaxed_in": "r²SCAN", "starting_structure": "a calculated one from the Alexandria database"}, "ground_state": {"method": "r²SCAN", "program": "our DFT code", "energy_above_hull_meV_per_atom": 43, "magnetic_order": "antiferromagnetic", "kind_of_order_is_decided_in_this_method": false}, "notes_on_the_results": {"notes": ["Within 1.5 eV of the Fermi level the density of states, per eV and atom and averaged over about 0.1 eV, is highest (1.00) at −1.05 eV. Within 1.5 eV of the Fermi level it is lowest (0.23) at the upper end of that range.", "The remaining notes are on the crystal's structure and ground state.", "The magnetic order is undecided, since the lowest states are too close to rank with confidence."]}, "run_times": {"this_property": ["Our DFT code, r²SCAN single point with density of states (56 atoms, 4×4×4 k-mesh, 7×7×7 k-mesh for the density of states, spin-polarised): 26 min on 16 vCPUs (Intel Xeon)."]}}